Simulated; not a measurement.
{"formula": "La4Bi2O9", "space_group": "P1", "property": "point defect", "of": {"defect": "Pb on Bi's site", "site": ["Bi", "1a", 0.6219, 0.0811, 0.3179]}, "method": {"name": "DD-RSH-CAM supercell at one k-point, with the atoms held where r²SCAN left them after a search in PBEsol, and corrected for its size", "program": "VASP 6.6.1, with our DFT code for the band gap and the permittivities, and pydefect 0.10.1 for the correction", "known_error": "Four deep acceptors' levels were 0.4 to 1.2 eV deeper than measured."}, "notes": ["Only the nearest neighbours are listed, so longer bonds may be left out.", "In our tests on nine oxides of Zn, Cd or main-group metals, DD-RSH-CAM's gap was always wider than the measured one, by 0.7 eV on average. So this gap may be too wide, and levels may lie nearer one edge or both than is given.", "The remaining notes are on the crystal's structure and ground state.", "With spin–orbit coupling a gap in r²SCAN is usually too narrow, so it needn't be nearer the real one than the gap without."], "caution": "Some of these results are doubtful; see the notes after them.", "values": {"host_band_gap_eV": 4.58, "stable_charges": [0, -1], "further_charges_may_be_stable": true, "transition_levels": [{"charges": "0/-1", "above_valence_band_eV": 1.57, "below_conduction_band_eV": 3.01}]}, "structure": {"cell": {"a": 5.815, "b": 5.842, "c": 9.325, "alpha": 108.78, "beta": 93.94, "gamma": 92.45}, "sites": [["La", "1a", 0, 0, 0], ["La", "1a", 0.0092, 0.3597, 0.723], ["La", "1a", 0.0465, 0.6783, 0.3611], ["La", "1a", 0.5638, 0.4941, 0.0176], ["Bi", "1a", 0.4609, 0.8434, 0.7441], ["Bi", "1a", 0.6219, 0.0811, 0.3179], ["O", "1a", 0.1668, 0.598, 0.5796], ["O", "1a", 0.2702, 0.1703, 0.8591], ["O", "1a", 0.2928, 0.7077, 0.9003], ["O", "1a", 0.3832, 0.7468, 0.2599], ["O", "1a", 0.7608, 0.6578, 0.844], ["O", "1a", 0.7666, 0.1747, 0.8648], ["O", "1a", 0.8241, 0.8332, 0.1748], ["O", "1a", 0.837, 0.3302, 0.2028], ["O", "1a", 0.8519, 0.0498, 0.4926]], "relaxed_in": "r²SCAN", "starting_structure": "a calculated one from the Materials Project"}, "ground_state": {"method": "r²SCAN", "program": "our DFT code", "energy_above_hull_meV_per_atom": 96, "magnetic_order": "none"}, "notes_on_the_results": {"notes": ["Charges from +1 to −1 were calculated, in a supercell of 60 atoms whose images lie 10.6 Å apart. There, at one mean-value k-point, away from Γ, VASP relaxed ten defect structures with PBEsol, and then, with r²SCAN, the best at each charge that the defect held. A relaxation stops, often at its first step in the second functional, once it is predicted to gain under 4 meV more in the first or 8 meV in the second, and that gain is counted. One that runs out of steps may have up to 50 meV left. The size correction (after Kumagai and Oba) uses a static permittivity of 11 to 25 by axis. Of two sites it is on the one that is lowest at a charge of −1, by 0.18 eV in PBEsol. Its other charges were started only there, and on another site its levels may differ.", "VASP then ran DD-RSH-CAM on three of the defect's structures and on the perfect cell, with the atoms held. Those are the states that were stable in r²SCAN or might become so, and the hybrid hasn't tested any other charge. The valence-band top is the perfect cell's highest level, moved by r²SCAN's step from its k-point to the true top, and the gap of 4.6 eV is DD-RSH-CAM's by our DFT code. These values leave out spin–orbit coupling, which narrows the ground state's gap by 0.13 eV. DD-RSH-CAM's share of exact exchange falls from 100% at short range to 24% at long range, which is the inverse of the crystal's electronic permittivity, and is half way between at 0.4 Å.", "As the Fermi level rises through the gap, the defect's charge goes from 0 to −1. (0/−1) lies 1.57 eV above the valence-band top and 3.01 eV below the conduction-band bottom. No positive state was found to be stable in the gap (but no starting structure put a second hole into the first one's distortion).", "Counting from the valence-band top, the study from r²SCAN's energies, in HSE06's gap of 3.6 eV, has (0/−1) at 0.99 eV. That puts (0/−1) 2.62 eV below HSE06's conduction-band bottom. That study's energy at a charge of 0 isn't plain r²SCAN's, whose self-interaction tends to spread a carrier. The trapped hole's energy is taken from its orbital, as calculated in the same structure without that carrier.", "At a charge of −1, it has 4 O at 2.22 to 2.62 Å, where Bi had 4 O at 2.09 to 2.42 Å. At a charge of 0, with one unpaired electron and 66% of the atoms' spin on two O, it has 4 O at 2.17 to 2.32 Å, where Bi had 4 O at 2.09 to 2.42 Å.", "At a charge of 0, DD-RSH-CAM leaves a force of 0.8 eV/Å, net of any in the perfect cell, on an atom, so that state might gain up to some tenths of an eV by relaxing. With self-interaction taken out, the study in r²SCAN traps a hole 0.99 eV from the valence-band top, at a charge of 0. Methods can differ by half an eV or more on such a carrier, even on one structure.", "Spin–orbit coupling is left out, and could move a level in the 6p shell of Pb by half an eV or more, though hardly one in its 6s shell. Much of the conduction-band bottom lies on La, whose 4f levels r²SCAN misplaces, so the defect's levels are less sure than usual. At a charge of +1, r²SCAN's own state would be stable. It is left out, since this method can't put a further hole's energy on the same footing as the trapped first one's, so the defect may well turn positive.", "The remaining notes are on the crystal's structure and ground state.", "The crystal's relaxation moved far from the starting structure.", "Without spin–orbit coupling, a wide gap in r²SCAN of an oxide of Bi is typically within about 10% of the measured edge of absorption."]}, "run_times": {"this_property": ["Our DFT code, r²SCAN DFPT permittivity and Born charges with their ground state (15 atoms, 36 k-points, further k-points of its own for the field's response): 22 s on 16 vCPUs (AMD EPYC).", "Our DFT code, RPA@r²SCAN dielectric matrix at one q-point with its ground state (15 atoms, 2 k-points, 1,245 empty bands, 150 eV screening cutoff): 15 s on 16 vCPUs (AMD EPYC).", "Our DFT code, DD-RSH-CAM single point (15 atoms, 36 k-points): 3.2 min on 16 vCPUs (Intel Xeon 6975P-C).", "Our DFT code, DD-RSH-CAM's screened stand-in single point with band energies (15 atoms, 36 k-points, bands at 3 k-points): 4.9 min on 16 vCPUs (AMD EPYC).", "Our DFT code, r²SCAN single point (15 atoms, 36 k-points): 20 s on 4 vCPUs (Intel Xeon 6975P-C).", "Our DFT code, HSE06 single point with band energies (15 atoms, 36 k-points, bands at 3 k-points): 2.9 min on 16 vCPUs (AMD EPYC).", "Our DFT code, r²SCAN single point with band energies (15 atoms, 75 k-points, bands at 4 k-points): 68 s on 4 vCPUs (Intel Xeon Platinum 8124M).", "Our DFT code, r²SCAN DFPT Γ-point phonons, permittivity and Born charges with their ground state (15 atoms, 36 k-points, further k-points of its own for the field's response): 65 s on 16 vCPUs (AMD EPYC).", "pydefect, finite-size charge corrections, 17 runs: 2 to 4 s each on 4 vCPUs, summing to 51 s.", "Its runs, timed or not, include those on the perfect crystal, and the semilocal search for the defect's structures."]}}